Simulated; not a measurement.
{"formula": "Rb2HPO4", "space_group": "P2_1", "property": "electric field gradients and quadrupole couplings", "method": {"name": "r²SCAN", "program": "dft", "known_error": "In our tests on 74 crystals, 83 quadrupole couplings of various elements lay typically 10% from the measured ones, and within 25% four times in five, though small ones can be far off."}, "notes": ["The gradients are for atoms at rest. Vzz is the tensor's principal value of largest size. A coupling is the size of eQVzz/h, for the isotope's tabulated quadrupole moment Q (Stone, IAEA, INDC(NDS)-0833, 2021). A site's number counts its element's sites in the structure's order.", "Our tests had no ²H. Where water or a CH₃, NH₃ or NH₄ group turns, a measured coupling is an average, and can be far smaller.", "The remaining notes are on the crystal's structure and ground state.", "The gap in r²SCAN is typically 20 to 30% too narrow, by our tests."], "caution": "Some of these results are doubtful; see the notes after them.", "values": {"sites": {"Rb1": {"Vzz_1e21_V_per_m2": -5.36, "asymmetry": 0.56, "Vzz_axis": "at 24° to its shortest bond (to O)", "isotope": "87Rb", "quadrupole_coupling_size_MHz": 17.3, "highest_NQR_line_MHz": 9.1}, "Rb2": {"Vzz_1e21_V_per_m2": 3.8, "asymmetry": 0.84, "Vzz_axis": "along c", "isotope": "87Rb", "quadrupole_coupling_size_MHz": 12.3, "highest_NQR_line_MHz": 6.81}, "H": {"Vzz_1e21_V_per_m2": 2.61, "asymmetry": 0.12, "isotope": "2H", "quadrupole_coupling_size_MHz": 0.181, "highest_NQR_line_MHz": 0.141}, "P": {"Vzz_1e21_V_per_m2": 5.58, "asymmetry": 0.38}, "O1": {"Vzz_1e21_V_per_m2": 7.82, "asymmetry": 0.17, "isotope": "17O", "quadrupole_coupling_size_MHz": 4.84, "highest_NQR_line_MHz": 1.44}, "O2": {"Vzz_1e21_V_per_m2": 7.81, "asymmetry": 0.13, "isotope": "17O", "quadrupole_coupling_size_MHz": 4.83, "highest_NQR_line_MHz": 1.44}, "O3": {"Vzz_1e21_V_per_m2": 11.7, "asymmetry": 0.83, "isotope": "17O", "quadrupole_coupling_size_MHz": 7.24, "highest_NQR_line_MHz": 1.97}, "O4": {"Vzz_1e21_V_per_m2": 8.44, "asymmetry": 0.12, "isotope": "17O", "quadrupole_coupling_size_MHz": 5.22, "highest_NQR_line_MHz": 1.56}}}, "structure": {"cell": {"a": 6.064, "b": 7.989, "c": 6.161, "beta": 117.13}, "sites": [["Rb", "2a", 0.0096, 0, 0.4897], ["Rb", "2a", 0.3612, 0.2766, 0.2296], ["H", "2a", 0.4765, 0.9819, 0.0563], ["P", "2a", 0.3191, 0.7421, 0.1171], ["O", "2a", 0.1339, 0.7606, 0.8498], ["O", "2a", 0.2073, 0.7253, 0.2914], ["O", "2a", 0.477, 0.9175, 0.196], ["O", "2a", 0.4886, 0.1048, 0.846]], "relaxed_in": "r²SCAN", "starting_structure": "a guess, made by putting other elements into another crystal's structure, and relaxing or resizing it with learned potentials"}, "ground_state": {"method": "r²SCAN", "program": "dft", "energy_above_hull_meV_per_atom": 0, "magnetic_order": "none"}, "notes_on_the_results": {"notes": ["Where the asymmetry is near 1, Vzz's sign and axis say little."]}, "run_times": {"this_property": ["r²SCAN single point with electric field gradients (16 atoms, 144 k-points): 5 s on 16 vCPUs (AMD EPYC)."]}}